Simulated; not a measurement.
{"film": "amorphous In–Ga–Zn oxide (In:Ga:Zn = 2:1:1)", "defect": "one added H", "method": "Plane-wave PAW DFT in VASP 6.6.1, with the potentials In_d, Ga_d_GW, Zn, O and H, at 450 eV, in a periodic amorphous cell of about 72 metal atoms, made self-consistent at the one k-point (¼, ¼, ¼). Each run begins with a rough one in PBEsol, which in a charged cell gives a BRMIX warning, as it starts from neutral atoms. Every run is a single point at a structure that r²SCAN relaxed in our DFT code, in a cell that a learned potential had quenched. A defect's structure is a minimum from a search about one site. It needn't be the lowest there, nor its charge the stable one. The cell has one defect for about 100 O, and a uniform background cancels any charge. Its O are matched to the perfect film's by the least movement, which also names any vacant site, and a distance from the defect is from the nearest of that site and its H. r²SCAN and LAK are meta-GGAs, and HSE06 is a screened hybrid. A quadrupole coupling, as NMR sees it, is C_Q = eQV_zz/h, where V_zz is the largest principal value in size of the electric field gradient at the nucleus, with the atoms at rest and no spin. η is that tensor's asymmetry, from 0 to 1, and near 1 the sign of C_Q means little. Q is 2.85783 for ²H, −25.58 for ¹⁷O, 772 for ¹¹⁵In, 107 for ⁷¹Ga and 122 for ⁶⁷Zn, in mb (Pyykkö, Mol. Phys. 116, 1328, 2018), the last good to 8%. The cores are frozen, so their polarisation is left out. The atoms described are any H, any hydroxyl's O, the nearest metal to any H on metal and, where electrons are trapped, the nearby metal or pair of metals whose spheres gain most s electrons in r²SCAN. Beside an H, those must also match the metals that hold the electrons in our DFT code. If that leaves no O or no metal, the most changed one is added, which is that within 4 Å whose 1s level the defect moves most, up or down. In, Ga and Zn count as bonded to O within 2.65, 2.35 and 2.5 Å, and to H within 2.45, 2.2 and 2.25, and H to O within 1.3.", "film's_making": "The film is modelled by 8 cubic, periodic and stoichiometric cells of 171 atoms, with no surface and no hydrogen of their own. A learned potential cooled each from a melt, at 10 K/ps from 1,900 to 700 K, at no pressure. r²SCAN relaxed the cells to zero pressure, though a cube keeps a shear stress of about 1 GPa, and aged them: it put a vacancy (neutral, and +2) or a proton at each O, or a hydride beside each metal atom, relaxed, undid that and relaxed again, and kept any form that was over 0.04 eV lower with no O–O or metal–metal bond. A wider search can still find lower ones. A sputtered or ALD film isn't made so, and its structure may differ.", "known_errors": "Against PySCF's r²SCAN with all electrons in 11 small molecules, the gradients at In, Ga and Zn were on average 10 to 12% too small with the usual potentials, and 2 to 4% with semicore ones, which free the next s and p shells. With either they were about 4% too small at O, and 3% too large at H. In four cells of amorphous InGaZnO₄, semicore potentials raised In's by 10%, Ga's by 9% and Zn's by 4%. No value here is corrected for that. In five defects' cells with the usual potentials, a cutoff of 600 eV or four k-points moved an element's in r²SCAN by under 1% on average. No larger cell was tried, and no second code has repeated a film.", "lab_check": "Against seven measured couplings of Zn, Ga and O in crystalline oxides and hydroxides, r²SCAN's median miss was 20%, which misses our bar of 15%, LAK's 20% and HSE06's 18%. r²SCAN's were 20 to 26% too small at three Ga, 43% at the one Zn, and up to 17% too large at three O. With semicore potentials, which we tried afterwards, its median miss was 18%. We found none at In or H, or in a film.", "series": "Quadrupole couplings: added H atoms in amorphous In–Ga–Zn oxide (In:Ga:Zn = 2:1:1)", "cell": {"name": "cell 1, site 144", "atoms_with_no_defect": "In36 Ga18 Zn18 O99", "side_Å": 13.07, "film's_density_g/cm³": 6.1}, "charge": "−1", "hydrogen_is": "H on metal", "atoms_within_4_Å_of_the_defect_or_described_below,_by_their_numbers_in_this_cell,_xyz_in_Å": "H 171: 0.00 0.00 0.00; Ga 40: 1.69 0.03 0.49; In 20: -1.25 0.97 -1.35; O 141: -1.25 2.15 0.48; O 100: 1.46 1.78 1.17; O 156: 2.23 -0.59 -1.17; O 123: -0.22 -2.56 -0.48; Zn 68: -1.85 -1.82 0.36; O 140: 1.54 -1.44 1.65; Zn 61: -1.37 0.99 2.09; O 101: -2.69 -0.50 -0.84; O 88: 0.30 2.34 -1.71; In 3: 0.91 -1.87 -2.14; O 144: -0.67 -0.50 -2.87; Ga 43: 0.55 2.95 0.03; O 166: -1.94 -0.94 2.19; Zn 67: -0.15 -1.58 2.82; O 109: 0.04 0.50 3.34; O 84: 3.69 0.54 0.81; In 32: 0.96 -3.69 0.74", "about_this_form": ["This form came from a search for H on metal, which usually isn't the lowest at this charge: in r²SCAN a hydroxyl beside a metal–metal bond is often lower."], "nuclei": [{"nucleus": "²H of atom 171", "is": "an H on metal", "neighbours_(and_how_many_O_each_metal_has)": "Ga at 1.76 Å (4 O), In at 2.08 Å (5 O); nearest O at 2.53 and 2.58 Å", "C_Q_MHz": {"r²SCAN": 0.049, "LAK": 0.051, "HSE06": 0.052}, "η": {"r²SCAN": 0.16, "LAK": 0.16, "HSE06": 0.18}}, {"nucleus": "¹⁷O of atom 84", "is": "the most changed O within 4 Å", "neighbours_(and_how_many_O_each_metal_has)": "Zn at 2.05 Å (4 O), Ga at 2.08 Å (4 O), In at 2.16 Å (6 O), In at 2.19 Å (6 O)", "from_the_defect_Å": 3.81, "in_the_perfect_film": "Ga at 1.91 Å (4 O), Zn at 2.08 Å (4 O), In at 2.18 Å (5 O), In at 2.20 Å (6 O)", "moved_from_there_Å": 0.14, "in_the_perfect_film_in_r²SCAN": {"C_Q_MHz": 1.17, "η": 0.96}, "C_Q_MHz": {"r²SCAN": 1.35, "LAK": 1.31, "HSE06": 1.39}, "η": {"r²SCAN": 0.14, "LAK": 0.26, "HSE06": 0.1}}, {"nucleus": "⁷¹Ga of atom 40", "is": "the nearest metal to an H on metal", "neighbours": "O at 1.85, 1.87, 1.89 and 2.08 Å; H at 1.76 Å; nearest metal In at 3.12 Å", "from_the_defect_Å": 1.76, "in_the_perfect_film": "O at 1.82, 1.82, 1.84 and 1.91 Å; nearest metal In at 2.98 Å", "moved_from_there_Å": 0.34, "in_the_perfect_film_in_r²SCAN": {"C_Q_MHz": 20.6, "η": 0.44}, "C_Q_MHz": {"r²SCAN": -11.9, "LAK": -11.9, "HSE06": -12.5}, "η": {"r²SCAN": 0.68, "LAK": 0.68, "HSE06": 0.69}}], "other_atoms_within_4_Å": {"columns": "the atom (and its neighbours), its distance from the defect in Å, C_Q in MHz in the perfect film in r²SCAN, the same here in r²SCAN, LAK and HSE06, and η here in r²SCAN", "rows": ["In 20 (5 O and 1 H, was 5 O) 2.08 -207 -173 -172 -182 0.56", "O 141 (In2GaZn) 2.53 0.53 -1.45 -1.42 -1.51 0.66", "O 100 (In2Ga2, was InGa2) 2.58 5.10 4.37 4.23 4.44 0.43", "O 156 (In2Ga) 2.58 4.41 4.24 3.85 4.53 0.51", "O 123 (In2Zn) 2.62 5.93 6.16 5.76 6.38 0.10", "Zn 68 (4 O) 2.62 -8.4 10.4 10.5 10.5 0.42", "O 140 (In2GaZn) 2.68 3.88 3.48 3.24 3.65 0.40", "Zn 61 (4 O) 2.69 -20.1 -20.7 -21.1 -21.5 0.39", "O 101 (In2GaZn) 2.86 3.70 2.88 2.67 3.00 0.72", "O 88 (In2Ga) 2.92 4.33 3.92 3.52 4.17 0.35", "In 3 (6 O, was 5 O) 2.99 254 242 240 255 0.15", "O 144 (In3Zn) 2.99 -1.97 -1.89 -1.81 -2.03 0.43", "Ga 43 (5 O) 3.01 13.1 15.1 15.4 15.7 0.39", "O 166 (InZn3) 3.08 -3.31 -3.35 -3.17 -3.57 0.93", "Zn 67 (5 O) 3.24 -12.4 12.3 12.6 12.2 0.50", "O 109 (In2Zn2) 3.37 2.24 2.26 2.04 2.41 0.71", "In 32 (5 O) 3.89 283 302 298 318 0.49"]}, "run_times": ["r²SCAN ground state, with core levels and field gradients, in VASP, 2 runs (171 to 172 atoms): 499 to 657 s each on 16 vCPUs (AMD EPYC, Intel Xeon).", "LAK ground state, with core levels and field gradients, in VASP (172 atoms): 1,379 s on 16 vCPUs (AMD EPYC).", "HSE06 ground state, with core levels and field gradients, in VASP (172 atoms): 3,098 s on 16 vCPUs (AMD EPYC)."]}